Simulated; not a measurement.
{"material": "amorphous SiO₂/largely crystalline HfO₂ with an oxide layer of 75% La and 25% Ac", "family": "dipole layers between amorphous silica and largely crystalline hafnia", "design": {"dopant": "Ac", "codopant": "La", "share": 75}, "added_cations_1e14_per_cm2": {"Ac": 1.81, "La": 5.44}, "method": "Learned potentials made this structure. NEP89 quenched the two films, and PET-MAD relaxed them, and then, with every mass set to 25 u, melted the middle of the stack at 5000 K, held it at 3200 K for 4.5 ps, cooled it to 1400 K in 9 ps and then to 100 K, and relaxed it. r²SCAN at 500 eV (PAW, Γ point, dipole correction) then relaxed it for up to 12 steps, towards 0.12 eV/Å. Atoms tagged 0 stayed where the potentials put them, and those tagged 2 moved as one body. The undoped stacks' and crystalline oxides' values were calculated beforehand in the DFT code, with the same PAW files. A threshold shift is the vacuum step of a blank, which is the same stack with a layer of HfO₂, less this stack's.", "check_against_measurements": "This method missed its check: for six elements, differences between mean shifts were 0.32 V off, where 0.25 was allowed and predicting no change gives 0.44. That supports a large change's direction, and not its size. The other quantities are unchecked. No measured shift was compared for Ac.", "limits": "There is no silicon channel, gate metal or fixed charge, and the layer was put at the interface by hand. The potentials have no explicit long-range electrostatics. PET-MAD's energies favour large dipoles more than r²SCAN's do, so it probably exaggerates differences between layers. The slab's free faces can set its gap. The melt's height is fixed by an assumed volume for each oxide, which the added thickness mostly repeats.", "note": "This is one small glass. Its step scatters from glass to glass by 0.6 to 1.2 V, depending on the layer, so only the mean of many is a prediction. A state's shares are as the DFT code divides it among the atoms, and another division would give other shares.", "zero_of_the_shifts": "The blank only adds HfO₂ to HfO₂, which should shift nothing, yet its vacuum step lies 0.26 ± 0.05 V from that of the stack with no layer, for an unknown cause. So the zero of these shifts is unsure by about that much, and those from the blank were mostly more negative than the measured ones.", "threshold_shift_of_all_cells_V": {"mean": -0.598, "standard_error": 0.068, "cells": 128, "mean_from_the_stack_with_no_layer": -0.333}, "r2SCAN": {"vacuum_step_hafnia_less_silica_eV": 0.242, "slab_gap_eV": 3.62, "highest_filled_state_shares": {"Si": 0.0, "O": 0.96, "Hf": 0.04, "La": 0.0, "Ac": 0.0}, "lowest_empty_state_shares": {"Si": 0.08, "O": 0.57, "Hf": 0.08, "La": 0.27, "Ac": 0.0}, "threshold_shift_V": -1.483, "largest_force_left_eV_per_angstrom": 0.096, "dopants": {"Ac": {"effective_coordination_number": 5.19, "oxygen_bond_angstrom": 2.531, "share_of_its_oxygens_on_Si": 0.42, "share_of_its_oxygens_on_Hf": 0.75}, "La": {"effective_coordination_number": 5.61, "oxygen_bond_angstrom": 2.426, "share_of_its_oxygens_on_Si": 0.48, "share_of_its_oxygens_on_Hf": 0.57}}, "Si_O_Si_bridges": 40, "oxygens_on_one_Si": 16, "O_O_bonds": 0}, "structure_from_the_learned_potentials": {"cell_angstrom": [10.5, 10.5, 30.0], "elements": "Si Si O O O O Si Si O Si Si Si O O Si O O O O O Si Si Si O Si Si O O Si Si O Si O O O O O Si Si O O O O O O O O O O O Si O Si O O O Si O O O Si O O O O O O O O Si Si O O O O O Hf Hf Hf O O O Hf O O O O O Hf O Hf O Hf O O O O Hf O O Hf O Hf Hf Hf O O Hf Hf O Hf O O O O O Hf O O O O O Hf Hf Hf O Hf O Hf O O O O O O Hf O O O O O Hf O Hf O La O O O O La O Ac O O Ac La La La O O La O O", "tags": "11101110100010000010101010011111000100001110011001001010010111100110010111211111121212222121212112221222111211222212111221212112221111222222112111111111111111111111", "positions_angstrom": [[5.375, 1.167, 18.631], [8.245, 0.894, 9.363], [1.962, 5.758, 9.794], [2.651, 1.291, 7.41], [9.541, 10.192, 19.76], [0.058, 9.658, 12.404], [6.011, 0.36, 15.687], [8.625, 1.405, 6.301], [5.803, 6.904, 12.354], [2.862, 2.906, 7.341], [1.826, 6.92, 8.694], [10.411, 3.842, 6.251], [3.721, 6.676, 14.102], [6.499, 3.457, 7.574], [7.624, 4.631, 7.618], [4.256, 3.054, 6.419], [7.015, 5.874, 6.794], [8.949, 10.359, 5.878], [5.093, 0.816, 17.033], [7.37, 8.236, 5.752], [0.053, 0.174, 11.167], [3.783, 0.12, 7.448], [2.414, 4.243, 10.075], [3.461, 9.398, 6.417], [6.913, 8.1, 12.013], [7.291, 8.768, 8.959], [8.755, 1.414, 7.944], [6.107, 6.13, 14.908], [10.433, 3.207, 11.69], [7.736, 3.846, 10.416], [10.106, 1.631, 11.735], [5.144, 6.101, 13.585], [2.096, 7.242, 5.548], [6.136, 8.044, 8.069], [7.091, 1.838, 5.815], [2.99, 10.207, 13.839], [9.135, 4.276, 7.164], [0.604, 6.722, 6.035], [6.324, 7.329, 6.605], [3.176, 3.6, 8.799], [4.694, 2.038, 11.974], [1.494, 0.228, 10.374], [7.779, 2.252, 10.108], [7.843, 4.937, 9.182], [9.776, 2.42, 5.669], [7.278, 8.056, 10.417], [1.73, 8.29, 9.6], [1.421, 3.504, 6.834], [3.222, 7.095, 7.87], [9.038, 4.068, 11.414], [3.409, 7.758, 6.392], [8.639, 8.682, 8.0], [6.574, 4.897, 15.94], [4.869, 7.239, 5.883], [3.477, 9.379, 11.401], [10.0, 7.893, 5.77], [8.78, 8.806, 6.351], [0.195, 0.567, 15.878], [7.026, 10.352, 9.207], [7.139, 5.59, 17.31], [4.912, 3.625, 11.855], [6.293, 4.066, 11.133], [1.075, 3.479, 10.568], [5.224, 0.85, 7.223], [3.758, 9.966, 8.909], [8.234, 7.804, 12.886], [3.515, 4.254, 11.261], [0.204, 5.249, 5.414], [0.657, 6.54, 7.652], [2.642, 9.603, 10.036], [5.748, 2.313, 6.702], [9.373, 10.476, 10.075], [9.905, 6.362, 16.993], [1.814, 4.192, 18.876], [8.089, 2.485, 24.58], [1.047, 7.814, 18.962], [8.208, 7.447, 17.635], [5.768, 7.88, 20.337], [0.846, 7.915, 16.84], [3.84, 7.759, 19.837], [1.48, 9.539, 20.946], [2.839, 5.989, 24.574], [0.335, 4.57, 17.423], [0.031, 2.488, 24.523], [4.252, 0.391, 19.515], [8.091, 5.983, 24.575], [2.832, 9.488, 24.578], [10.484, 7.74, 22.566], [9.235, 7.737, 24.153], [9.672, 9.104, 17.349], [6.648, 9.484, 23.053], [6.36, 8.027, 18.383], [9.236, 0.734, 24.155], [1.519, 0.681, 18.466], [7.762, 4.231, 22.764], [5.171, 1.069, 14.491], [0.322, 8.107, 14.9], [3.983, 0.736, 24.153], [5.235, 0.735, 22.568], [7.764, 0.732, 22.767], [10.253, 8.36, 20.383], [5.235, 7.734, 22.566], [3.983, 7.738, 24.15], [3.985, 4.237, 24.155], [2.407, 0.622, 20.282], [6.813, 9.538, 20.942], [1.262, 5.846, 20.885], [1.399, 5.99, 23.047], [4.6, 0.175, 12.74], [4.204, 5.564, 18.555], [6.649, 5.984, 23.052], [7.763, 7.736, 22.765], [5.235, 4.235, 22.57], [10.486, 0.736, 22.567], [5.157, 4.192, 16.287], [0.032, 5.989, 24.52], [0.301, 3.883, 20.472], [6.235, 9.53, 12.454], [9.297, 2.46, 20.33], [2.513, 7.74, 22.759], [2.514, 0.739, 22.762], [6.962, 0.93, 18.827], [6.648, 2.482, 23.053], [10.155, 0.625, 17.881], [1.396, 9.489, 23.048], [6.74, 2.372, 20.998], [2.474, 6.39, 19.353], [0.027, 9.489, 24.523], [1.4, 2.488, 23.05], [2.838, 2.488, 24.579], [7.587, 0.774, 15.641], [2.487, 3.119, 16.291], [6.508, 6.122, 20.852], [9.666, 4.733, 19.078], [5.274, 9.484, 24.521], [9.236, 4.233, 24.151], [5.28, 2.484, 24.527], [5.281, 5.988, 24.526], [8.084, 9.485, 24.586], [2.514, 4.238, 22.764], [1.608, 2.362, 20.889], [7.984, 0.854, 20.59], [10.486, 4.234, 22.565], [3.729, 3.875, 17.689], [0.412, 3.421, 13.197], [2.219, 4.561, 14.199], [2.004, 6.132, 17.16], [5.765, 9.279, 15.587], [8.806, 7.372, 19.584], [9.866, 2.597, 17.378], [9.341, 6.11, 14.304], [2.596, 8.896, 16.6], [4.621, 7.577, 16.701], [7.751, 4.136, 15.154], [0.15, 4.406, 15.444], [7.224, 4.227, 19.654], [9.412, 2.473, 15.048], [2.673, 0.632, 15.901], [8.888, 9.462, 14.561], [4.91, 4.489, 13.267], [8.118, 7.713, 15.649], [1.865, 8.198, 13.032], [0.958, 6.107, 13.243], [4.98, 2.758, 18.757]]}, "structure_after_r2SCAN": {"cell_angstrom": [10.5, 10.5, 30.0], "elements": "Si Si O O O O Si Si O Si Si Si O O Si O O O O O Si Si Si O Si Si O O Si Si O Si O O O O O Si Si O O O O O O O O O O O Si O Si O O O Si O O O Si O O O O O O O O Si Si O O O O O Hf Hf Hf O O O Hf O O O O O Hf O Hf O Hf O O O O Hf O O Hf O Hf Hf Hf O O Hf Hf O Hf O O O O O Hf O O O O O Hf Hf Hf O Hf O Hf O O O O O O Hf O O O O O Hf O Hf O La O O O O La O Ac O O Ac La La La O O La O O", "tags": "11101110100010000010101010011111000100001110011001001010010111100110010111211111121212222121212112221222111211222212111221212112221111222222112111111111111111111111", "positions_angstrom": [[5.829, 1.381, 18.599], [8.246, 0.9, 9.376], [1.957, 5.751, 9.774], [2.651, 1.291, 7.41], [10.021, 10.382, 19.761], [0.183, 9.686, 12.387], [6.298, 0.636, 15.589], [8.625, 1.405, 6.301], [5.956, 6.957, 12.352], [2.862, 2.906, 7.341], [1.826, 6.92, 8.694], [10.411, 3.842, 6.251], [3.934, 6.786, 14.147], [6.499, 3.457, 7.574], [7.624, 4.631, 7.618], [4.256, 3.054, 6.419], [7.015, 5.874, 6.794], [8.949, 10.359, 5.878], [5.489, 1.111, 16.986], [7.37, 8.236, 5.752], [0.109, 0.21, 11.167], [3.783, 0.12, 7.448], [2.462, 4.265, 10.084], [3.461, 9.398, 6.417], [7.031, 8.179, 12.016], [7.291, 8.768, 8.959], [8.755, 1.414, 7.944], [6.352, 6.221, 14.889], [10.516, 3.232, 11.692], [7.796, 3.859, 10.419], [10.189, 1.658, 11.79], [5.332, 6.18, 13.612], [2.096, 7.242, 5.548], [6.136, 8.044, 8.069], [7.091, 1.838, 5.815], [3.148, 10.458, 13.801], [9.135, 4.276, 7.164], [0.604, 6.722, 6.035], [6.324, 7.329, 6.605], [3.176, 3.6, 8.799], [4.752, 2.15, 11.907], [1.509, 0.26, 10.309], [7.774, 2.263, 10.106], [7.843, 4.937, 9.182], [9.776, 2.42, 5.669], [7.358, 8.066, 10.407], [1.75, 8.297, 9.588], [1.421, 3.504, 6.834], [3.222, 7.095, 7.87], [9.132, 4.07, 11.35], [3.409, 7.758, 6.392], [8.639, 8.682, 8.0], [6.928, 5.043, 15.944], [4.869, 7.239, 5.883], [3.518, 9.457, 11.394], [10.0, 7.893, 5.77], [8.78, 8.806, 6.351], [0.576, 0.762, 15.912], [7.026, 10.352, 9.207], [7.466, 5.796, 17.291], [4.993, 3.732, 11.846], [6.383, 4.144, 11.148], [1.159, 3.444, 10.557], [5.224, 0.85, 7.223], [3.758, 9.966, 8.909], [8.353, 7.946, 12.893], [3.596, 4.361, 11.242], [0.204, 5.249, 5.414], [0.657, 6.54, 7.652], [2.651, 9.617, 10.043], [5.748, 2.313, 6.702], [9.384, 10.524, 10.112], [10.236, 6.558, 16.978], [2.252, 4.379, 18.833], [8.619, 2.698, 24.558], [1.488, 8.047, 18.929], [8.61, 7.679, 17.664], [6.217, 8.094, 20.346], [1.191, 8.115, 16.826], [4.302, 7.897, 19.788], [1.982, 9.75, 20.918], [3.369, 6.203, 24.552], [0.746, 4.795, 17.402], [0.56, 2.701, 24.501], [4.741, 0.532, 19.468], [8.621, 6.197, 24.553], [3.362, 9.702, 24.555], [11.014, 7.954, 22.544], [9.765, 7.95, 24.13], [10.009, 9.314, 17.343], [7.178, 9.698, 23.03], [6.78, 8.262, 18.393], [9.766, 0.947, 24.133], [1.978, 0.908, 18.457], [8.292, 4.444, 22.741], [5.371, 1.266, 14.407], [0.548, 8.268, 14.905], [4.512, 0.949, 24.131], [5.764, 0.948, 22.546], [8.294, 0.946, 22.745], [10.731, 8.554, 20.389], [5.765, 7.947, 22.544], [4.512, 7.951, 24.128], [4.515, 4.45, 24.132], [2.908, 0.824, 20.262], [7.314, 9.744, 20.923], [1.763, 6.06, 20.863], [1.929, 6.203, 23.025], [4.738, 0.315, 12.705], [4.567, 5.761, 18.356], [7.179, 6.197, 23.03], [8.293, 7.949, 22.743], [5.764, 4.448, 22.548], [11.016, 0.949, 22.545], [5.608, 4.187, 16.28], [0.561, 6.202, 24.498], [0.795, 4.059, 20.444], [6.309, 9.607, 12.373], [9.815, 2.623, 20.287], [3.042, 7.953, 22.736], [3.044, 0.952, 22.739], [7.421, 1.15, 18.779], [7.178, 2.695, 23.031], [10.592, 0.85, 17.917], [1.926, 9.702, 23.025], [7.245, 2.563, 20.981], [2.894, 6.592, 19.289], [0.557, 9.702, 24.5], [1.929, 2.701, 23.027], [3.367, 2.702, 24.556], [7.86, 1.065, 15.459], [2.849, 3.35, 16.243], [6.983, 6.353, 20.832], [10.145, 4.954, 19.093], [5.803, 9.698, 24.498], [9.766, 4.446, 24.128], [5.809, 2.698, 24.504], [5.811, 6.202, 24.504], [8.614, 9.698, 24.563], [3.043, 4.451, 22.741], [2.138, 2.57, 20.866], [8.445, 1.038, 20.565], [11.015, 4.447, 22.542], [4.144, 4.008, 17.656], [0.527, 3.56, 13.16], [2.432, 4.694, 14.134], [2.299, 6.353, 17.12], [6.106, 9.549, 15.507], [9.274, 7.584, 19.596], [10.269, 2.801, 17.396], [9.609, 6.283, 14.328], [2.932, 9.076, 16.491], [5.05, 7.785, 16.702], [8.131, 4.355, 15.129], [0.479, 4.607, 15.43], [7.692, 4.429, 19.64], [9.742, 2.635, 15.103], [3.019, 0.838, 15.922], [9.082, 9.613, 14.554], [5.025, 4.581, 13.262], [8.356, 7.895, 15.678], [2.09, 8.363, 13.145], [1.188, 6.267, 13.2], [5.389, 2.949, 18.809]]}, "run_times": ["melt and quench of 2 cells with the learned potential PET-MAD, 64 runs (164 atoms): 1,995 to 6,386 s each on 4 vCPUs (AMD EPYC, Intel Xeon).", "r²SCAN relaxation, 128 runs (164 atoms): 280 to 3,078 s each on 16 vCPUs (AMD EPYC, Intel Xeon).", "HSE06 single point, 4 runs (164 atoms): 790 to 1,304 s each on 16 vCPUs (AMD EPYC, Intel Xeon)."]}